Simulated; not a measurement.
{"material": "amorphous SiO₂/largely crystalline HfO₂ with an oxide layer of 75% Sr and 25% Ge", "family": "dipole layers between amorphous silica and largely crystalline hafnia", "design": {"dopant": "Ge", "codopant": "Sr", "share": 75}, "added_cations_1e14_per_cm2": {"Ge": 1.81, "Sr": 5.44}, "method": "Learned potentials made this structure. NEP89 quenched the two films, and PET-MAD relaxed them, and then, with every mass set to 25 u, melted the middle of the stack at 5000 K, held it at 3200 K for 4.5 ps, cooled it to 1400 K in 9 ps and then to 100 K, and relaxed it. r²SCAN at 500 eV (PAW, Γ point, dipole correction) then relaxed it for up to 12 steps, towards 0.12 eV/Å. Atoms tagged 0 stayed where the potentials put them, and those tagged 2 moved as one body. The undoped stacks' and crystalline oxides' values were calculated beforehand in the DFT code, with the same PAW files. A threshold shift is the vacuum step of a blank, which is the same stack with a layer of HfO₂, less this stack's.", "check_against_measurements": "This method missed its check: for six elements, differences between mean shifts were 0.32 V off, where 0.25 was allowed and predicting no change gives 0.44. That supports a large change's direction, and not its size. The other quantities are unchecked. No measured shift was compared for Ge. Measured with Sr alone, in other stacks: the most negative of five caps of unknown dose (Kirsch et al., Applied Physics Letters, 2008), whose shifts were 0.25 to 0.6 V in size (Sivasubramani et al., VLSI Symposium 2007).", "limits": "There is no silicon channel, gate metal or fixed charge, and the layer was put at the interface by hand. The potentials have no explicit long-range electrostatics. PET-MAD's energies favour large dipoles more than r²SCAN's do, so it probably exaggerates differences between layers. The slab's free faces can set its gap. The melt's height is fixed by an assumed volume for each oxide, which the added thickness mostly repeats.", "note": "This is one small glass. Its step scatters from glass to glass by 0.6 to 1.2 V, depending on the layer, so only the mean of many is a prediction. A state's shares are as the DFT code divides it among the atoms, and another division would give other shares.", "zero_of_the_shifts": "The blank only adds HfO₂ to HfO₂, which should shift nothing, yet its vacuum step lies 0.26 ± 0.05 V from that of the stack with no layer, for an unknown cause. So the zero of these shifts is unsure by about that much, and those from the blank were mostly more negative than the measured ones.", "threshold_shift_of_all_cells_V": {"mean": -0.923, "standard_error": 0.083, "cells": 128, "mean_from_the_stack_with_no_layer": -0.659}, "r2SCAN": {"vacuum_step_hafnia_less_silica_eV": -1.914, "slab_gap_eV": 3.457, "highest_filled_state_shares": {"Si": 0.04, "O": 0.95, "Hf": 0.0, "Sr": 0.01, "Ge": 0.0}, "lowest_empty_state_shares": {"Si": 0.01, "O": 0.5, "Hf": 0.43, "Sr": 0.04, "Ge": 0.02}, "threshold_shift_V": 0.953, "largest_force_left_eV_per_angstrom": 0.041, "dopants": {"Ge": {"effective_coordination_number": 3.93, "oxygen_bond_angstrom": 1.764, "share_of_its_oxygens_on_Si": 0.25, "share_of_its_oxygens_on_Hf": 0.62}, "Sr": {"effective_coordination_number": 5.53, "oxygen_bond_angstrom": 2.54, "share_of_its_oxygens_on_Si": 0.58, "share_of_its_oxygens_on_Hf": 0.42}}, "Si_O_Si_bridges": 43, "oxygens_on_one_Si": 10, "O_O_bonds": 0}, "structure_from_the_learned_potentials": {"cell_angstrom": [10.5, 10.5, 29.0], "elements": "Si O Si O O Si Si O Si O O O O Si O Si O O O O Si O Si O O Si Si Si O O O O Si O O Si O O O Si O O O Si O Si O O O O O O O Si Si O O O O O O O Si Si Si O Si O O Si O O Hf Hf Hf Hf Hf O O O Hf Hf O Hf Hf O O O O O O Hf O O O O O O Hf Hf O Hf O O O O O O Hf O O O Hf O Hf O Hf Hf O O O O O Hf O Hf O O O O O Hf Hf O Hf Hf O O O O O O O O Sr O Sr O Ge O O Sr O O O Sr O Sr O O Ge Sr", "tags": "111100101001000000000101111000010101001010100010101100110001111111110011222122222111221121121212111112121112121222121121221212121221122121112122111111111111111111", "positions_angstrom": [[7.96, 5.189, 8.725], [6.165, 4.591, 12.817], [2.637, 1.866, 10.556], [10.168, 0.867, 11.969], [0.617, 8.298, 5.678], [5.634, 7.336, 8.359], [6.936, 3.155, 13.297], [6.863, 6.361, 8.808], [9.338, 10.224, 11.14], [8.092, 10.269, 7.755], [0.619, 5.64, 5.814], [4.804, 7.828, 9.72], [3.835, 1.949, 5.188], [0.667, 4.243, 6.644], [4.625, 6.351, 7.533], [8.202, 0.136, 6.16], [4.425, 3.103, 7.43], [7.179, 9.641, 5.348], [0.771, 4.534, 8.242], [8.822, 2.155, 8.389], [4.677, 1.736, 8.268], [8.334, 4.472, 10.069], [8.435, 2.931, 7.022], [2.447, 8.935, 9.485], [5.98, 2.454, 14.417], [1.126, 6.505, 11.727], [3.162, 10.358, 12.817], [1.352, 7.004, 6.274], [7.817, 1.752, 6.037], [5.42, 7.312, 5.187], [9.778, 3.491, 6.322], [10.4, 9.438, 10.208], [3.579, 0.453, 5.831], [9.885, 0.526, 14.63], [2.006, 3.444, 6.211], [3.437, 8.215, 10.525], [9.753, 10.49, 5.68], [1.272, 7.04, 7.908], [2.631, 7.009, 11.28], [5.799, 8.831, 5.753], [3.686, 9.266, 11.746], [2.869, 7.014, 5.726], [3.178, 1.296, 12.051], [7.788, 0.97, 8.803], [6.238, 1.427, 8.592], [0.658, 9.84, 6.176], [9.256, 6.094, 8.174], [2.009, 0.063, 5.621], [8.171, 6.637, 12.745], [0.725, 9.852, 7.785], [8.164, 0.413, 10.273], [0.856, 2.463, 13.729], [3.978, 0.544, 7.409], [3.627, 3.347, 6.034], [9.199, 7.882, 13.094], [1.589, 0.872, 9.817], [5.976, 8.555, 7.346], [4.214, 4.76, 5.435], [7.401, 4.099, 7.545], [1.16, 5.245, 12.677], [0.205, 7.64, 12.512], [3.999, 1.885, 9.706], [7.318, 5.545, 13.554], [0.272, 6.016, 8.713], [0.398, 0.959, 13.452], [7.652, 2.017, 12.503], [1.178, 9.898, 9.306], [9.11, 8.229, 14.654], [4.566, 9.791, 5.27], [4.319, 6.324, 5.93], [8.221, 4.18, 13.871], [0.367, 6.162, 10.314], [6.916, 4.442, 22.282], [9.503, 2.688, 23.38], [4.253, 9.691, 23.373], [2.777, 4.454, 18.467], [9.505, 9.688, 23.378], [8.356, 0.942, 23.806], [5.507, 6.189, 21.797], [2.785, 6.191, 21.993], [1.669, 4.442, 22.284], [5.279, 6.275, 19.666], [1.495, 4.432, 20.082], [7.917, 0.868, 18.412], [9.502, 6.187, 23.38], [5.547, 4.444, 23.756], [7.409, 1.235, 16.368], [6.436, 6.02, 17.858], [0.296, 7.944, 23.746], [1.081, 7.971, 19.892], [6.691, 4.521, 20.112], [1.669, 7.942, 22.276], [6.6, 9.881, 18.223], [8.355, 4.442, 23.808], [9.07, 6.266, 18.397], [0.296, 4.437, 23.754], [6.689, 6.255, 14.9], [9.285, 9.738, 18.05], [2.753, 7.914, 18.306], [2.885, 0.954, 18.362], [2.986, 8.501, 16.155], [6.918, 7.936, 22.278], [4.015, 2.746, 18.048], [2.782, 2.694, 21.996], [4.839, 4.226, 16.073], [1.457, 9.875, 17.976], [9.19, 2.752, 18.08], [0.258, 2.684, 21.798], [0.094, 2.662, 19.614], [8.037, 6.187, 21.986], [6.544, 7.88, 20.117], [5.504, 2.7, 21.797], [6.92, 0.941, 22.278], [2.782, 9.692, 21.985], [0.152, 9.881, 19.536], [5.545, 0.943, 23.745], [5.627, 2.266, 16.423], [5.356, 9.623, 19.711], [8.356, 7.934, 23.806], [7.635, 4.231, 16.493], [8.032, 2.693, 21.992], [3.106, 7.945, 23.803], [6.689, 0.981, 20.177], [4.253, 2.693, 23.383], [9.495, 4.356, 19.999], [1.667, 0.941, 22.279], [6.57, 2.675, 18.256], [3.106, 0.94, 23.804], [1.507, 2.706, 18.074], [0.255, 9.692, 21.792], [5.547, 7.942, 23.749], [8.034, 4.481, 18.556], [5.269, 2.699, 19.77], [3.105, 4.445, 23.813], [4.254, 6.192, 23.382], [0.13, 6.058, 19.607], [5.505, 9.687, 21.79], [4.148, 4.468, 19.935], [3.974, 7.857, 19.952], [3.878, 6.206, 18.062], [0.262, 6.187, 21.799], [1.481, 0.948, 20.048], [0.296, 0.936, 23.752], [8.029, 9.689, 21.996], [7.707, 8.088, 17.04], [5.918, 9.054, 15.652], [7.303, 0.032, 14.109], [1.616, 10.287, 13.437], [4.312, 9.616, 15.756], [3.916, 9.608, 18.264], [4.155, 0.98, 19.904], [10.013, 3.552, 11.394], [9.432, 0.988, 19.894], [8.644, 9.202, 12.224], [4.127, 0.825, 16.436], [9.48, 2.792, 15.638], [1.417, 6.071, 18.052], [0.587, 9.205, 15.699], [4.162, 10.269, 14.058], [1.983, 3.246, 10.914], [6.21, 5.241, 16.272], [2.866, 3.718, 13.098]]}, "structure_after_r2SCAN": {"cell_angstrom": [10.5, 10.5, 29.0], "elements": "Si O Si O O Si Si O Si O O O O Si O Si O O O O Si O Si O O Si Si Si O O O O Si O O Si O O O Si O O O Si O Si O O O O O O O Si Si O O O O O O O Si Si Si O Si O O Si O O Hf Hf Hf Hf Hf O O O Hf Hf O Hf Hf O O O O O O Hf O O O O O O Hf Hf O Hf O O O O O O Hf O O O Hf O Hf O Hf Hf O O O O O Hf O Hf O O O O O Hf Hf O Hf Hf O O O O O O O O Sr O Sr O Ge O O Sr O O O Sr O Sr O O Ge Sr", "tags": "111100101001000000000101111000010101001010100010101100110001111111110011222122222111221121121212111112121112121222121121221212121221122121112122111111111111111111", "positions_angstrom": [[7.958, 5.194, 8.715], [6.271, 4.776, 12.583], [2.645, 1.884, 10.5], [10.279, 0.94, 11.914], [0.617, 8.298, 5.678], [5.634, 7.336, 8.359], [7.02, 3.345, 13.109], [6.863, 6.361, 8.808], [9.412, 10.296, 11.117], [8.092, 10.269, 7.755], [0.619, 5.64, 5.814], [4.828, 7.839, 9.724], [3.835, 1.949, 5.188], [0.667, 4.243, 6.644], [4.625, 6.351, 7.533], [8.202, 0.136, 6.16], [4.425, 3.103, 7.43], [7.179, 9.641, 5.348], [0.771, 4.534, 8.242], [8.822, 2.155, 8.389], [4.677, 1.736, 8.268], [8.327, 4.495, 10.068], [8.435, 2.931, 7.022], [2.45, 8.901, 9.49], [6.028, 2.646, 14.205], [1.165, 6.532, 11.698], [3.244, 10.42, 12.773], [1.352, 7.004, 6.274], [7.817, 1.752, 6.037], [5.42, 7.312, 5.187], [9.778, 3.491, 6.322], [10.426, 9.459, 10.192], [3.579, 0.453, 5.831], [10.012, 0.681, 14.582], [2.006, 3.444, 6.211], [3.46, 8.202, 10.524], [9.753, 10.49, 5.68], [1.272, 7.04, 7.908], [2.7, 6.957, 11.262], [5.799, 8.831, 5.753], [3.687, 9.264, 11.74], [2.869, 7.014, 5.726], [3.191, 1.339, 11.986], [7.788, 0.97, 8.803], [6.238, 1.427, 8.592], [0.658, 9.84, 6.176], [9.256, 6.092, 8.165], [2.009, 0.063, 5.621], [8.358, 6.775, 12.572], [0.725, 9.852, 7.785], [8.195, 0.434, 10.276], [1.021, 2.551, 13.621], [3.978, 0.544, 7.409], [3.627, 3.347, 6.034], [9.356, 7.992, 13.062], [1.627, 0.871, 9.758], [5.976, 8.555, 7.346], [4.214, 4.76, 5.435], [7.401, 4.099, 7.545], [1.146, 5.277, 12.659], [0.351, 7.748, 12.46], [4.034, 1.898, 9.709], [7.41, 5.734, 13.332], [0.271, 6.02, 8.703], [0.526, 1.052, 13.39], [7.801, 2.217, 12.36], [1.207, 9.888, 9.29], [9.318, 8.3, 14.63], [4.566, 9.791, 5.27], [4.319, 6.324, 5.93], [8.258, 4.36, 13.752], [0.385, 6.188, 10.301], [7.343, 4.893, 22.101], [9.931, 3.139, 23.2], [4.68, 10.142, 23.193], [3.185, 4.868, 18.311], [9.933, 10.139, 23.197], [8.784, 1.393, 23.625], [5.934, 6.64, 21.617], [3.212, 6.642, 21.812], [2.097, 4.892, 22.104], [5.687, 6.697, 19.498], [1.916, 4.867, 19.92], [8.317, 1.344, 18.239], [9.93, 6.638, 23.199], [5.974, 4.895, 23.576], [7.727, 1.704, 16.158], [6.81, 6.424, 17.7], [0.724, 8.394, 23.566], [1.504, 8.41, 19.74], [7.112, 4.961, 19.946], [2.097, 8.393, 22.096], [6.949, 10.402, 18.043], [8.782, 4.892, 23.628], [9.449, 6.779, 18.336], [0.723, 4.888, 23.574], [6.781, 6.537, 14.614], [9.642, 10.162, 17.9], [3.124, 8.301, 18.17], [3.258, 1.361, 18.203], [3.235, 8.802, 16.084], [7.346, 8.387, 22.098], [4.406, 3.134, 17.886], [3.21, 3.144, 21.816], [5.362, 4.542, 15.976], [1.811, 10.325, 17.823], [9.592, 3.172, 17.902], [0.685, 3.134, 21.618], [0.507, 3.095, 19.434], [8.464, 6.638, 21.806], [6.972, 8.326, 19.912], [5.931, 3.15, 21.617], [7.347, 1.392, 22.098], [3.21, 10.143, 21.805], [0.534, 10.318, 19.372], [5.973, 1.394, 23.565], [5.89, 2.582, 16.245], [5.733, 10.047, 19.528], [8.784, 8.385, 23.625], [8.274, 4.912, 16.324], [8.459, 3.144, 21.811], [3.533, 8.396, 23.623], [7.131, 1.485, 19.995], [4.68, 3.144, 23.202], [9.92, 4.788, 19.815], [2.094, 1.392, 22.098], [6.974, 3.177, 18.027], [3.533, 1.391, 23.624], [1.914, 3.135, 17.918], [0.682, 10.143, 21.612], [5.974, 8.393, 23.569], [8.464, 4.936, 18.39], [5.703, 3.128, 19.577], [3.533, 4.896, 23.633], [4.682, 6.643, 23.202], [0.536, 6.502, 19.455], [5.933, 10.138, 21.61], [4.567, 4.883, 19.762], [4.398, 8.288, 19.791], [4.267, 6.616, 17.915], [0.689, 6.638, 21.619], [1.885, 1.38, 19.893], [0.724, 1.387, 23.572], [8.456, 10.14, 21.816], [8.019, 8.508, 16.984], [6.164, 9.404, 15.597], [7.504, 0.282, 14.007], [1.717, 10.357, 13.436], [4.543, 9.932, 15.675], [4.296, 9.998, 18.073], [4.583, 1.388, 19.715], [10.054, 3.576, 11.297], [9.837, 1.433, 19.722], [8.761, 9.326, 12.258], [4.344, 1.184, 16.254], [9.745, 3.137, 15.411], [1.797, 6.488, 17.891], [0.773, 9.395, 15.676], [4.318, 10.422, 13.95], [1.998, 3.279, 10.81], [6.684, 5.623, 16.11], [2.975, 3.846, 12.89]]}, "run_times": ["melt and quench of 2 cells with the learned potential PET-MAD, 64 runs (162 atoms): 2,434 to 6,188 s each on 4 vCPUs (AMD EPYC, Intel Xeon).", "r²SCAN relaxation, 128 runs (162 atoms): 106 to 1,242 s each on 16 vCPUs (AMD EPYC, Intel Xeon).", "HSE06 single point, 4 runs (162 atoms): 413 to 866 s each on 16 vCPUs (AMD EPYC, Intel Xeon)."]}